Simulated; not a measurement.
{"formula": "LaVO4", "space_group": "P2_1/c", "property": "the electronic and static permittivities, Born charges and optical vibrations at Γ", "method": {"name": "the dielectric response, starting from the crystal as relaxed in PBE+U (U = 2.4 eV on V)", "program": "our DFT code", "run_in": "PBE+U", "as_run": ["Our DFT code calculated the response to a field and the vibrations at Γ by perturbation theory in PBE+U, for the relaxed crystal."], "by_quantity": ["birefringence: PBE+U, of the electrons alone, at long wavelengths; in size", "refractive index: PBE+U, of the electrons alone, at long wavelengths"], "in_general": "Perturbation theory gives the electronic permittivity and, except in most magnets, the Born charges. Where it can't take the ground state's functional, another stands in. Harmonic vibrations give the ions' part. Against measurements, r²SCAN's electronic permittivity was typically 5% off (HSE06's 2%), at worst 31% high or 66% low, and the top frequency 3%. Across 120 crystals, r²SCAN's static permittivity was typically 4% off below 20, and 21% above. Our DFT code gives the electrons' response and force constants. A repeat uses VASP. Our own scripts take slopes where runs give only forces or Berry phases, impose symmetry and sum rules, find the modes, and apply Gonze and Lee's formulas."}, "notes": ["Our DFT code calculated the response to a field and the vibrations at Γ by perturbation theory in PBE+U, for the relaxed crystal."], "structure": {"cell": {"a": 6.77, "b": 7.342, "c": 8.455, "beta": 125.52}, "sites": [["La", "4e", 0.1802, 0.1542, 0.2794], ["V", "4e", 0.3127, 0.6632, 0.1992], ["O", "4e", 0.1136, 0.656, 0.6139], ["O", "4e", 0.1765, 0.0026, 0.7521], ["O", "4e", 0.3464, 0.6024, 0.021], ["O", "4e", 0.3922, 0.2175, 0.1174]], "relaxed_in": "PBE+U (U = 2.4 eV on V)", "starting_structure": "a measured one from the Crystallography Open Database"}, "values": {"electronic_permittivity": 4.45, "static_permittivity": 17.6, "refractive_index": 2.11, "birefringence": 0.157, "lowest_optical_vibration_at_Γ_in_cm⁻¹": 66, "highest_vibration_at_Γ_without_the_longitudinal_shift_in_cm⁻¹": 862, "highest_vibration_at_Γ_with_the_longitudinal_shift_in_cm⁻¹": 904}, "notes_on_the_results": {"notes": ["Electronic permittivity ε∞, with the ions held: 4.30 along b, and from 4.20 to 4.86 in the plane of a and c, with a mean of 4.45. Well below the gap and above the vibrations, the mean gives a refractive index of 2.110, and the birefringence is 0.157.", "Born charges in e, as means over directions: La +4.64 (principal values +4.29, +4.51 and +5.13), V +3.73 (principal values +3.20, +3.43 and +4.57), O1 −2.15 (principal values −3.60, −1.73 and −1.12), O2 −2.16 (principal values −3.75, −1.89 and −0.84), O3 −2.01 (principal values −3.63, −1.43 and −0.97), O4 −2.05 (principal values −3.55, −1.84 and −0.77).", "Static permittivity, with the ions free and the cell held: 15.9 along b, and from 15.6 to 21.3 in the plane of a and c, with a mean of 17.6. Of the 13.2 that the ions add to the mean, 3.28 comes from the vibration at 155 cm⁻¹ (kinetic energy 44% La, 41% O and 16% V), 1.77 from that at 145 cm⁻¹ (56% O, 29% La and 16% V) and 1.50 from that at 157 cm⁻¹ (40% O, 34% V and 27% La). The lowest vibration that adds 0.1 or more is at 76 cm⁻¹ (80% La and 12% O), and adds 0.28. The polar vibrations' mean frequency, weighted by what each adds and taken over inverse squares, is 139 cm⁻¹.", "Optical vibrations at Γ, without the longitudinal shift, run from 66 to 862 cm⁻¹, and number 69. The lowest one's kinetic energy is 73% La and 21% O, and the highest one's 79% O and 20% V. With the field that a long polar wave brings, the highest frequency in any direction is 904 cm⁻¹, and that vibration's kinetic energy is 67% O and 33% V."]}, "run_times": {"this_calculation": ["Our DFT code, PBE+U DFPT Γ-point phonons, permittivity and Born charges with their ground state (24 atoms, 30 k-points): 7.4 min on 16 vCPUs (AMD EPYC)."]}}